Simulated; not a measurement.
{"formula": "KSnMoF6", "space_group": "P3", "property": "relaxed structure and formation energy", "method": {"name": "r²SCAN+U (U = 2.7 eV on Mo)", "program": "dft", "known_error": "On oxides and halides with a U in our tests, it missed measured formation enthalpies by 0.03 eV per atom and volumes by 1% on average. Its competing phases and elements may have used any of our builds. Put on one zero, their energies agreed within 0.13 meV per atom in nine of ten, but about one magnetic run in fifty ended in another state."}, "notes": ["The values with spin–orbit coupling rest on a further run, with no atom moved and the spins started along c. All the others leave it out.", "The hull is built from a list of measured and predicted phases of these elements, in the same method. Most of those were relaxed by a learned potential and then loosely by DFT, which in a few left the potential's cell as it was.", "The energies of the metals with a U, and of O₂, F₂ and Cl₂, each have a shift that is fitted to measured formation enthalpies.", "In our tests on fluorides of Cr and Co, the method favoured the metal's higher valence by about 0.2 eV per metal atom, which bears on the energy above the hull.", "A label such as F1 counts that element's sites, in the structure's order.", "The formation energy is relative to bcc K, grey Sn, Mo's fitted energy and F₂'s fitted energy.", "Our list of phases has no other structure of this formula, so none was compared.", "Its gap is called direct or indirect in the zone of the magnetic cell, which is twice as large as the crystal's primitive cell and folds its bands.", "The gap in r²SCAN+U may be too narrow, but a U on Mo or W can also open a gap in a crystal that is really a metal.", "r²SCAN+U can choose the wrong magnetic order, or give one to a crystal that really has none."], "structure": {"cell": {"a": 6.018, "c": 4.458}, "sites": [["K", "1a", 0, 0, 0], ["Sn", "1b", "1/3", "2/3", 0.4632], ["Mo", "1c", "2/3", "1/3", 0.337], ["F", "3d", 0.0251, 0.5731, 0.1268], ["F", "3d", 0.3349, 0.0994, 0.5558]], "relaxed_in": "r²SCAN+U (U = 2.7 eV on Mo)", "before_relaxation": {"source": "a calculated one from the Alexandria database", "space_group": "P3", "cell": {"a": 6.121, "c": 4.739}, "sites": [["K", "1a", 0, 0, 0], ["Sn", "1b", "1/3", "2/3", 0.4931], ["Mo", "1c", "2/3", "1/3", 0.3844], ["F", "3d", 0.0152, 0.5835, 0.1748], ["F", "3d", 0.3425, 0.0817, 0.6024]]}}, "values": {"formation_energy_eV_per_atom": -2.731, "energy_above_hull_meV_per_atom": 30, "band_gap_eV": 4.09, "gap_is_direct": false, "least_direct_gap_eV": 4.17, "density_g_per_cm3": 4.37, "volume_Å3_per_atom": 15.54, "magnetic_order": "antiferromagnetic", "kind_of_order_is_decided_in_this_method": true, "net_moment_μB_per_formula_unit": 0.0, "formation_energy_with_spin_orbit_eV_per_atom": -2.726, "band_gap_with_spin_orbit_eV": 4.03, "dimensions_of_bonding": 3, "is_polar": true, "nearest_neighbours_Å": {"Mo–F": 2.03, "Sn–F": 2.23, "K–F": 2.67}, "neighbours": {"K": "9 F (3 at 2.67, 3 at 2.71 and 3 at 3.06 Å) [3 more F at 3.42 Å]", "Sn": "6 F (3 at 2.23 and 3 at 2.63 Å)", "Mo": "6 F (3 at 2.03 and 3 at 2.12 Å) [MoF₆ octahedron, angles 78 to 102°]", "F1": "1 Mo at 2.12 Å, 1 Sn at 2.23 Å (Mo–F–Sn 108°) and 1 K at 2.71 Å", "F2": "1 Mo at 2.03 Å, 1 Sn at 2.63 Å and 2 K at 2.67 and 3.06 Å"}, "shortest_distances_of_other_pairs_Å": {"Sn–Mo": 3.52, "K–Mo": 3.79}, "lowest_mixture_of_other_formulas": [{"formula": "KSn2F5", "space_group": "P1", "share_of_atoms": 0.444, "formation_energy_eV_per_atom": -2.623, "structure_is_from": "the Materials Project"}, {"formula": "KMoF4", "space_group": "Cmcm", "share_of_atoms": 0.333, "formation_energy_eV_per_atom": -2.921, "structure_is_from": "our own calculations"}, {"formula": "MoF3", "space_group": "R-3c", "share_of_atoms": 0.222, "formation_energy_eV_per_atom": -2.795, "structure_is_from": "the Materials Project"}], "energy_above_that_mixture_meV_per_atom": 30}, "notes_on_the_results": {"notes": ["DFT reaches this structure both by itself and after a learned potential has taken the relaxation's first steps. No distortion of lower symmetry was looked for, except any that an order of spins or orbitals brings, so the crystal may be unstable against one.", "Through its 6 F, Sn shares edges with 3 Mo. Through its 6 F, Mo shares edges with 3 Sn. That count leaves out K.", "Occupations of the d shells' natural orbitals, out of 1 for each spin, with U = 2.7 eV on Mo: Mo, majority 0.99 × 2, 0.97, 0.24 × 2 and minority 0.21 × 2, 0.09 × 2, 0.08."]}, "run_times": {"relaxation_and_ground_state": ["The learned potential PET-MAD, first guess at the structure, which DFT may not use (9 atoms): 8 s on 4 vCPUs (Intel Xeon).", "r²SCAN+U single point, 9 runs (spin-polarised): from 8 s (9 atoms, 48 k-points, light settings) to 73 s (9 atoms, 288 k-points) on 4 vCPUs (Intel Xeon), summing to 3.5 min.", "r²SCAN+U single point (18 atoms, 144 k-points, spin-polarised): 22 s on 16 vCPUs (Intel Xeon).", "r²SCAN+U relaxation (9 atoms, 80 k-points, spin-polarised, 8 steps): 13 s on 16 vCPUs (Intel Xeon).", "r²SCAN+U relaxation, 2 runs (9 atoms, 48 k-points, spin-polarised): 21 s (2 steps) and 23 s (7 steps) on 4 vCPUs (Intel Xeon).", "r²SCAN+U single point (9 atoms, 48 k-points, light settings): 11 s on 4 vCPUs (Intel Xeon).", "r²SCAN+U single point with band energies, 2 runs (18 atoms, 144 k-points, spin-polarised): 12 s (bands at 14 k-points) and 23 s (bands at 39 k-points) on 16 vCPUs (Intel Xeon).", "r²SCAN+U single point with band energies (18 atoms, 24 k-points, bands at 11 k-points, spin-polarised): 39 s on 4 vCPUs (Intel Xeon).", "r²SCAN+U+SOC single point with band energies (18 atoms, 24 k-points, bands at 11 k-points): 23 s on 16 vCPUs (Intel Xeon).", "Together these used 46 vCPU-minutes."]}}